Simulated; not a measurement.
{"material": "amorphous As₂Se₃", "defect": "holes trapped by the film itself, singly and as a closed-shell pair", "method": "These results are calculated by density functional theory, in the hybrid HSE06 unless a key names another functional. The film is modelled by 6 periodic cells, with no surface, which were chosen from 10 for a low energy and a wide gap. First a learned NEP potential quenched them from the melt at about 0.5 K/ps under 0.3 GPa, and the learned PET-MAD-S 1.6 annealed those. r²SCAN then aged each by keeping whichever of over 100 local disturbances lowered it, and r²SCAN+rVV10 relaxed it to zero stress. Plain r²SCAN then relaxed its atoms once more. Each site is one cell, with the deepest trap that was found in it at each charge. A pair can lie elsewhere than a single carrier, or switch several bonds, so U needn't be one trap's. A plane-wave PAW code relaxed each charge at fixed volume and spin, first in r²SCAN (500 eV) from distorted starts and from the neighbouring charges' structures, and then in HSE06 (450 eV) from the best of those, at Γ. Spin–orbit coupling and zero-point motion are left out. Charged cells have Kumagai and Oba's correction, and vertical levels that of Gake et al., both in our own code, with the film's dielectric constants from perturbation theory in r²SCAN, at Γ in one to three of its cells.", "known_error": "The cell's size and the search weren't tested for this film. In oxides and nitrides each moved a site's level in HSE06 by about 0.2 eV, which is as large as many of these depths. A pair of carriers is seldom located here, and counts as trapped even where it isn't located.", "check_against_measurements": "Only one quantity was checked in a chalcogenide glass. In As₂Se₃, HSE06's U of a trapped electron or hole averaged −0.39 eV, with a standard deviation of 0.31 over 12 values, against −0.72 for native defects from photoconductivity. That has the right sign, but misses our bar of 0.3 eV, and the measured defects needn't be these.", "definitions": "A level is the Fermi level at which two relaxed charges are equal in energy, whatever barrier lies between them. A vertical level keeps the atoms of its first charge, and has no attraction between electron and hole. Each method's edges are its own highest filled and lowest empty levels of the same cell with nothing added. They can be tail states, and they and the film's own traps can lie on the miscoordinated atoms that a fast quench leaves. U is the level at which a charge gains an electron less that at which it loses one. A carrier counts as spread if under about half of it lies in a sphere of 15 atoms' volume. So small a cell can't hold a shallow, hydrogen-like state. A state with no unpaired electron is spin-restricted. Each method has its own state of each charge, which is the lowest that it found, except that one with a spread carrier has to be 0.7 eV lower to count. Charges that weren't tried can be lower, as the film itself can trap further carriers. A bond is any contact within 0.45 Å of the covalent radii's sum that no third atom bridges at over 80°. An atom's spin or share is that in its Voronoi cell.", "charges_tried": ["+2", "+1", "0"], "site": "6 of 6", "the_host_cells_atoms_by_number_of_bonds_in_r2scan": {"As": {"3": 42}, "Se": {"2": 63}}, "structure_before_relaxing_made_from_the_r2scan_host": {"lattice_angstrom": [[14.711, 0.401, 0.578], [0.389, 14.627, 0.294], [0.573, 0.297, 14.116]], "positions_angstrom": {"As1": [9.79, 13.64, 14.68], "As2": [1.2, 0.72, 10.53], "As3": [10.61, 3.76, 0.41], "As4": [7.16, 8.96, 10.83], "As5": [0.11, 2.34, 4.34], "As6": [12.77, 8.46, 6.91], "As7": [14.39, 7.51, 13.39], "As8": [12.94, 10.9, 9.95], "As9": [1.23, 4.04, 14.12], "As10": [11.68, 3.1, 3.51], "As11": [7.44, 3.91, 4.34], "As12": [7.74, 0.61, 3.04], "As13": [3.55, 10.82, 13.62], "As14": [8.89, 3.2, 11.98], "As15": [10.07, 10.37, 8.51], "As16": [4.56, 5.58, 9.83], "As17": [2.84, 14.52, 14.22], "As18": [6.57, 14.25, 13.01], "As19": [11.07, 2.5, 9.15], "As20": [3.24, 6.6, 13.28], "As21": [4.52, 11.5, 9.78], "As22": [6.27, 8.83, 8.51], "As23": [7.14, 6.29, 0.64], "As24": [15.0, 12.69, 14.52], "As25": [2.92, 10.65, 3.12], "As26": [15.19, 8.96, 6.63], "As27": [14.43, 6.81, 9.84], "As28": [12.72, 9.35, 3.5], "As29": [3.08, 3.59, 3.31], "As30": [13.35, 0.8, 7.0], "As31": [1.83, 2.23, 7.41], "As32": [15.49, 12.95, 10.11], "As33": [11.97, 10.66, 14.33], "As34": [9.41, 9.36, 4.79], "As35": [8.67, 5.69, 11.62], "As36": [10.75, 13.5, 8.73], "As37": [9.08, 12.89, 5.47], "As38": [4.21, 1.78, 10.25], "As39": [3.41, 6.85, 6.44], "As40": [4.81, 1.62, 1.46], "As41": [10.13, 4.5, 6.26], "As42": [5.55, 3.78, 5.97], "Se43": [6.29, 8.58, 0.59], "Se44": [3.89, 1.08, 7.97], "Se45": [4.21, 2.1, 4.84], "Se46": [13.54, 0.69, 4.56], "Se47": [11.33, 8.47, 1.78], "Se48": [0.81, 1.34, 12.82], "Se49": [6.33, 6.41, 8.41], "Se50": [13.84, 4.28, 3.42], "Se51": [14.14, 12.2, 8.26], "Se52": [0.94, 2.89, 9.58], "Se53": [3.49, 11.05, 6.63], "Se54": [2.89, 5.14, 8.05], "Se55": [9.76, 6.83, 13.48], "Se56": [0.81, 9.91, 0.39], "Se57": [8.29, 5.86, 5.51], "Se58": [10.4, 4.92, 2.49], "Se59": [7.17, 14.39, 5.38], "Se60": [9.23, 0.94, 8.93], "Se61": [11.31, 10.82, 4.91], "Se62": [9.68, 11.23, 14.76], "Se63": [4.05, 9.14, 9.42], "Se64": [2.98, 12.84, 12.4], "Se65": [14.12, 5.13, 13.23], "Se66": [0.65, 13.31, 1.63], "Se67": [3.11, 12.44, 4.77], "Se68": [4.57, 9.04, 3.92], "Se69": [11.53, 12.69, 10.87], "Se70": [13.43, 3.21, 6.89], "Se71": [5.54, 11.88, 7.59], "Se72": [9.53, 9.23, 10.54], "Se73": [8.98, 2.49, 5.57], "Se74": [4.74, 5.68, 4.74], "Se75": [6.19, 14.6, 10.6], "Se76": [8.97, 3.08, 14.36], "Se77": [4.84, 4.03, 1.72], "Se78": [4.4, 7.93, 1.83], "Se79": [4.16, 11.67, 1.33], "Se80": [6.4, 11.24, 11.26], "Se81": [8.9, 14.24, 12.51], "Se82": [9.68, 4.4, 8.66], "Se83": [10.17, 14.04, 3.61], "Se84": [2.43, 1.55, 2.01], "Se85": [7.76, 11.08, 4.6], "Se86": [5.86, 3.55, 9.86], "Se87": [7.17, 13.58, 1.79], "Se88": [1.16, 5.96, 1.02], "Se89": [3.11, 4.31, 12.6], "Se90": [1.37, 6.49, 5.22], "Se91": [9.18, 8.64, 7.12], "Se92": [14.14, 14.73, 11.06], "Se93": [11.25, 2.89, 11.51], "Se94": [11.75, 1.86, 1.48], "Se95": [1.38, 14.62, 7.22], "Se96": [8.6, 12.32, 8.61], "Se97": [12.94, 7.88, 11.47], "Se98": [1.75, 7.59, 11.64], "Se99": [6.59, 5.61, 12.84], "Se100": [12.9, 6.37, 8.06], "Se101": [15.49, 8.82, 8.97], "Se102": [12.38, 12.04, 1.63], "Se103": [12.39, 7.35, 4.81], "Se104": [5.57, 1.92, 13.2], "Se105": [14.7, 11.13, 11.56]}}, "gap_in_hse06_ev": 1.76, "gap_in_r2scan_ev": 1.22, "levels": [{"charges": "+2/+1", "above_valence_edge_in_hse06_ev": 0.66, "below_conduction_edge_in_hse06_ev": 1.1, "above_valence_edge_in_r2scan_ev": 0.3}, {"charges": "+1/0", "above_valence_edge_in_hse06_ev": 0.11, "below_conduction_edge_in_hse06_ev": 1.65, "above_valence_edge_in_r2scan_ev": -0.04}, {"charges": "+2/0", "above_valence_edge_in_hse06_ev": 0.39, "below_conduction_edge_in_hse06_ev": 1.38, "above_valence_edge_in_r2scan_ev": 0.13}], "vertical_levels": [{"from_charge": "+2", "to_charge": "+1", "above_valence_edge_in_hse06_ev": 1.21, "below_conduction_edge_in_hse06_ev": 0.55}, {"from_charge": "+1", "to_charge": "+2", "above_valence_edge_in_hse06_ev": -0.25, "below_conduction_edge_in_hse06_ev": 2.01, "notes_on_hse06": ["Here it lies within the valence band."]}, {"from_charge": "+1", "to_charge": "0", "above_valence_edge_in_hse06_ev": 0.59, "below_conduction_edge_in_hse06_ev": 1.17}], "u_by_charge_in_hse06_ev": {"+1": -0.55}, "states_in_hse06": [{"charge": "+2", "unpaired_electrons": 0, "carriers": "paired, and not located", "lowest_of_the_charges_tried_at_fermi_levels": "below 0.39 eV", "correction_included_in_hse06_ev": 0.37, "shortest_new_or_shortened_bonds_of_the_film": ["As4–As35 at 2.60 Å"], "other_minima": [{"uncorrected_energy_over_this_in_hse06_ev": 0.27, "unpaired_electrons": 0}], "unpaired_electrons_tried_in_either_method": [0], "starts": {"HSE06": 2, "r²SCAN": 13}, "largest_force_ev_per_angstrom": 0.048, "relaxed_positions_of_atoms_that_moved_over_0.15_angstrom": {"As1": [9.83, 13.87, 14.96], "As2": [1.34, 0.61, 10.47], "As3": [10.39, 3.73, -0.02], "As4": [7.55, 9.07, 10.41], "As5": [-0.23, 2.11, 4.38], "As6": [12.98, 8.44, 6.84], "As7": [14.27, 7.47, 13.24], "As9": [0.98, 4.01, 14.1], "As10": [11.41, 2.7, 2.98], "As11": [7.64, 4.01, 4.47], "As12": [7.53, 0.78, 3.14], "As13": [3.5, 10.85, 13.93], "As14": [8.68, 2.12, 12.01], "As15": [10.24, 10.43, 8.13], "As16": [4.42, 5.37, 9.84], "As19": [11.07, 2.37, 9.25], "As20": [3.06, 6.55, 13.46], "As21": [4.71, 11.36, 10.0], "As22": [6.16, 8.65, 8.35], "As23": [7.08, 6.58, 0.56], "As25": [2.95, 10.57, 3.43], "As26": [15.38, 9.03, 6.6], "As27": [14.61, 6.77, 9.72], "As28": [12.74, 9.52, 3.47], "As29": [3.21, 3.75, 3.32], "As30": [13.32, 0.64, 7.23], "As31": [1.86, 2.1, 7.32], "As33": [11.91, 10.86, 14.36], "As34": [9.38, 9.48, 4.64], "As35": [8.26, 6.77, 11.39], "As36": [10.8, 13.53, 8.56], "As38": [4.17, 1.64, 10.12], "As39": [3.57, 6.83, 6.47], "As41": [10.3, 4.62, 6.53], "As42": [5.69, 3.77, 6.04], "Se43": [6.02, 8.72, 0.66], "Se44": [3.96, 0.98, 7.84], "Se45": [4.32, 2.2, 4.78], "Se46": [13.22, 0.47, 4.81], "Se47": [11.32, 8.66, 1.77], "Se48": [0.95, 1.34, 12.72], "Se49": [6.36, 6.24, 8.69], "Se50": [13.38, 4.0, 3.47], "Se52": [1.11, 2.78, 9.51], "Se53": [3.51, 10.96, 6.92], "Se54": [2.96, 5.02, 7.91], "Se55": [9.46, 7.63, 13.27], "Se56": [0.72, 10.04, 0.61], "Se57": [8.41, 5.9, 5.74], "Se58": [10.23, 4.65, 2.21], "Se60": [9.23, 0.93, 8.72], "Se62": [9.64, 11.49, 14.89], "Se63": [4.26, 9.0, 9.73], "Se64": [3.05, 12.82, 12.6], "Se65": [14.02, 5.1, 13.05], "Se66": [0.56, 13.48, 1.65], "Se67": [3.22, 12.33, 5.06], "Se68": [4.71, 9.04, 4.07], "Se69": [11.58, 12.82, 10.7], "Se70": [13.34, 3.04, 7.04], "Se71": [5.63, 11.68, 7.79], "Se72": [9.89, 9.39, 10.27], "Se73": [9.34, 2.66, 5.55], "Se74": [4.98, 5.71, 4.82], "Se76": [8.78, 2.9, 14.26], "Se78": [4.28, 7.95, 2.03], "Se79": [4.04, 11.72, 1.64], "Se80": [6.7, 11.09, 11.33], "Se82": [9.74, 4.31, 8.92], "Se83": [10.06, 14.33, 3.5], "Se84": [2.42, 1.79, 2.01], "Se85": [7.77, 11.25, 4.58], "Se87": [7.08, 13.75, 1.83], "Se88": [0.85, 5.88, 1.05], "Se89": [2.95, 4.28, 12.73], "Se90": [1.62, 6.63, 5.1], "Se91": [9.15, 8.71, 6.95], "Se93": [11.05, 2.12, 11.66], "Se94": [11.81, 1.95, 0.68], "Se96": [8.7, 12.28, 8.37], "Se97": [13.02, 7.82, 11.21], "Se99": [6.56, 5.89, 12.75], "Se100": [13.23, 6.29, 7.83], "Se101": [15.72, 8.78, 8.92], "Se102": [12.33, 12.21, 1.65], "Se103": [12.56, 7.45, 4.69]}}, {"charge": "+1", "unpaired_electrons": 1, "carriers": "bound", "correction_included_in_hse06_ev": 0.12, "atoms_with_most_spin": [{"atom": "As35", "spin": 0.27, "bonds": "Se at 2.35, Se at 2.41, As at 2.71 Å"}, {"atom": "Se81", "spin": 0.15, "bonds": "As at 2.40, As at 2.46 Å"}, {"atom": "Se99", "spin": 0.14, "bonds": "As at 2.35, As at 2.43 Å"}, {"atom": "As14", "spin": 0.13, "bonds": "Se at 2.36, Se at 2.39, As at 2.71 Å"}], "unpaired_electrons_tried_in_either_method": [1], "starts": {"HSE06": 6, "r²SCAN": 9}, "largest_force_ev_per_angstrom": 0.024, "relaxed_positions_of_atoms_that_moved_over_0.15_angstrom": {"As1": [9.81, 13.79, 14.76], "As4": [7.07, 8.98, 10.64], "As14": [8.75, 2.64, 12.11], "As22": [6.19, 8.85, 8.34], "As23": [7.15, 6.21, 0.48], "As25": [3.12, 10.55, 3.13], "As28": [12.72, 9.5, 3.56], "As33": [12.0, 10.81, 14.4], "As35": [8.34, 5.25, 11.55], "Se43": [6.31, 8.47, 0.33], "Se47": [11.3, 8.65, 1.85], "Se50": [13.7, 4.3, 3.5], "Se55": [9.61, 6.58, 13.1], "Se62": [9.7, 11.4, 14.73], "Se67": [3.32, 12.38, 4.69], "Se68": [4.92, 9.03, 3.76], "Se76": [8.98, 2.94, 14.44], "Se78": [4.54, 7.9, 1.75], "Se88": [1.01, 5.89, 1.02], "Se93": [11.08, 2.6, 11.57], "Se94": [11.89, 1.88, 1.39], "Se99": [6.4, 5.43, 12.86]}}, {"charge": "0", "unpaired_electrons": 0, "lowest_of_the_charges_tried_at_fermi_levels": "above 0.39 eV", "unpaired_electrons_tried_in_either_method": [0], "starts": {"HSE06": 2, "r²SCAN": 3}, "largest_force_ev_per_angstrom": 0.025, "relaxed_positions_of_atoms_that_moved_over_0.15_angstrom": {"Se73": [8.82, 2.45, 5.6], "Se102": [12.43, 12.03, 1.78]}}], "converged_relaxations_on_16_vcpus": {"HSE06": {"count": 10, "median_seconds": 648, "longest_seconds": 1039}, "r²SCAN": {"count": 25, "median_seconds": 134, "longest_seconds": 174}}}